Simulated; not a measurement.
{"property": "core-level binding energies and their shifts (XPS)", "surface": "bare TiN(100)", "species": "SiH2Cl2 (dichlorosilane), after a reaction on the surface. It is split into ClH2Si (bonded to the surface's Ti) and Cl (bonded to the surface's Ti). Within the adsorbate 1 Si–Cl bond opened.", "structure_from": "r²SCAN+rVV10 in our DFT code relaxed it, after a search with a learned potential. That search was for the whole adsorbate and met this product on the way, so other products may lie lower, and the barrier to it wasn't calculated. In that functional it lies at -1.94 eV from the clean slab and the free adsorbate.", "series": ["Core levels of the products of the adsorption of the chlorosilanes on bare TiN(100), changing the number of Cl", "Core levels of the products of the adsorption of the disubstituted silanes, SiH2X2, on bare TiN(100), changing the group X", "Core levels of the products of the adsorption of SiH2Cl2 on the bare (100) faces of cubic nitrides and carbides, changing the compound", "Core levels of the products of the adsorption of SiH2Cl2 on the metals, nitrides and oxides that meet in selective deposition, changing the surface"], "slab": "The slab was cut from the bulk crystal, with 4 atomic layers. The lowest 2 are held at the bulk's places. Here its cell has 52 Ti, 52 N, Si, 2 H and 2 Cl in all, on 1.16 nm², which makes 0.86 of the added species per nm².", "definition": "A binding energy is the energy that takes one electron out of that atom's core shell, with the other electrons relaxed and the nuclei held, as in the main line of an X-ray photoelectron spectrum (XPS). It counts from the Fermi level. For a shift from a gas, the clean face's work function is added. A shift is this line less the other, so that a positive one is a higher binding energy. Its initial-state part is the change in the depth of the shell's Kohn–Sham level without a hole, and its final-state part is the rest, which is negative where the hole is better screened. Satellites, multiplets and vibrations are left out.", "method": "Plane-wave PAW DFT in VASP 6.6.1, in r²SCAN, RPBE and PBEsol, all on that one structure, with a cutoff of 450 eV, real-space projectors, Gaussian smearing of 0.15 eV, a Γ-centred 3×3 mesh, and the Coulomb kernel cut off across the vacuum. The PAW files are Ti_sv, N_GW, Si_GW, H and Cl_GW. Each energy is the difference of two self-consistent total energies, with and without the hole (ΔSCF). The hole is spherical and has no spin, and the rest of the core is frozen. The runs have no spin. The electron goes to the Fermi level. Our own classical correction, for a charge and its mirror image with the calculated dipole, takes out the repulsion of the hole's periodic images. Charges are Bader's, from critic2, and count the hole's own. They're only a rough guide to a shift, since a hole makes its atom's basin swell, and the border between two atoms of one element moves easily. So a species' gain of Bader electrons overstates what the hole draws from the slab, most of all where its atom is bonded to the surface. A bond here is a distance within about 0.4 Å of the sum of two covalent radii. For H that is 0.3 Å, so a line's fragment may be named without an H that bridges to the surface.", "scale": "The calculation gives only differences, so each functional is made to match one measured line of each element, which no shift depends on: Si 2p3/2 at 107.1 eV in SiH4 gas (our estimate from the 107.3 eV that Ozaki et al., 2016 give for Si 2p, which we take for the doublet's centre); Cl 2p3/2 at 207.39 eV in HCl gas (as given by Beach, 1985); Ti 2p3/2 at 453.8 eV from the Fermi level in titanium (as given by the X-Ray Data Booklet); N 1s at 405.52 eV in NH3 gas (as given by Jana and Herbert, 2023).", "known_errors": "Our lab check was on faces of metals, clean and with atoms or small molecules. r²SCAN missed 19 measured shifts of the substrate's own top atoms by 0.07 eV on average, or 20% of their mean size (RPBE by 0.06 eV and PBEsol by 0.06 eV), and by 0.1 at most, and had the right sign in 15 of the 15 of 0.2 eV or more. It missed 34 binding energies by 0.20 eV on average, or 0.05% (RPBE by 0.26 eV and PBEsol by 0.27 eV), and by 0.7 at most. In a change of those from one species or surface to another it missed by 0.29 eV, or 23% of the changes' mean size. That met our own marks. It had no case like this one, with such a species on this sort of substrate, so these values' errors may be larger. The scale of Ti is set in a metallic crystal, and carries over to other materials less well. On such scales r²SCAN's binding energies of gases were off from measurements by -0.1 to +0.1 eV for Sn, -1.2 to -0.3 eV for Ti, -1.1 to -0.3 eV for Cr, +0.3 to +0.4 eV for Fe and +0.2 to +0.9 eV for Co (at most 0.3%), and no other element was tested. A distance between such a line and another element's has that error too, and shifts between like compounds should be surer. On the molecules by which we chose the PAW files, r²SCAN's shifts differed on average from those of all-electron PySCF, whose whole core relaxes, by 0.18 eV for Si (7%; 6 molecules; 0.11 eV in the final-state part alone), 0.09 eV for Cl (3%; 7 molecules; 0.03 eV in the final-state part alone), 0.09 eV for Ti (3%; 3 molecules; 0.10 eV in the final-state part alone) and 0.04 eV for N (1%; 8 molecules; 0.02 eV in the final-state part alone). In tests on Al, Cu or Ru, a line moved by 0.02 eV on average and 0.07 at most with the holes twice as far apart, at the same coverage (6 holes, in PBEsol); by 0.01 eV on average and 0.02 at most with a finer k-mesh (6 holes, in PBEsol); by 0.04 eV on average and 0.14 at most with a cutoff of 600 eV and exact projectors (6 holes, in r²SCAN). At the top of a tall species the holes' distance moved one by 0.11 eV. No thicker slab of a metal was tested. No shift of a surface species from a free molecule was checked against measurements, and such a one also has the error of the face's vacuum level. The lines are for this coverage, and include the field of the species in the other cells. In three PBEsol tests outside metals, a quarter of the coverage moved a line by 0.14 to 0.37 eV, or 14 to 27% of the species' change to the vacuum level. A line also depends on its structure: bonds 0.02 Å shorter moved one molecule's Hf 4f by 0.22 eV.", "substrate": {"about": "Its own lines are of a hole in a supercell of 128 atoms of the bulk crystal, at the slab's calculated lattice. The scales' crystals have lattices of their own, so even a pure metal's line can differ a little from the one that sets its scale.", "binding_energy_eV": {"Ti 2p3/2": {"r²SCAN": 454.73, "RPBE": 454.75, "PBEsol": 454.76}, "N 1s": {"r²SCAN": 397.22, "RPBE": 397.22, "PBEsol": 397.43}}, "clean_face's_work_function_eV": {"r²SCAN": 2.71, "RPBE": 2.63, "PBEsol": 2.91}, "work_function_with_the_species_in_r²SCAN_eV": 4.26}, "lines": [{"line": "Si 2p3/2", "atom": "Si1", "which_is": "Si in ClH2Si, bonded to 2 H and Cl, and to Ti of the surface", "atoms_like_it_with_itself": 1, "bond_lengths_ang": {"H": [1.5, 1.5], "Cl": [2.25], "surface Ti": [2.63]}, "height_over_the_clean_face's_outermost_heavy_atom_ang": 2.5, "binding_energy_eV": {"r²SCAN": 100.2, "RPBE": 100.17, "PBEsol": 100.16}, "shifts": [{"from": "free SiH2Cl2's Si bonded to 2 H and 2 Cl", "eV": {"r²SCAN": -5.94, "RPBE": -5.9, "PBEsol": -5.67}, "initial-state_part_in_r²SCAN_eV": -3.26, "final-state_part_in_r²SCAN_eV": -2.68}], "in_r²SCAN": {"bader_charge_without_and_with_the_hole_e": [1.51, 0.95], "species'_gain_of_bader_electrons_with_the_hole": 0.71, "correction_for_the_hole's_images_already_included_eV": -0.04}}, {"line": "Cl 2p3/2", "atom": "Cl2", "which_is": "Cl, bonded to Ti of the surface", "atoms_like_it_with_itself": 1, "bond_lengths_ang": {"surface Ti": [2.35]}, "height_over_the_clean_face's_outermost_heavy_atom_ang": 2.4, "binding_energy_eV": {"r²SCAN": 198.01, "RPBE": 197.98, "PBEsol": 197.97}, "shifts": [{"from": "free SiH2Cl2's Cl bonded to Si", "eV": {"r²SCAN": -5.73, "RPBE": -5.77, "PBEsol": -5.58}, "initial-state_part_in_r²SCAN_eV": -3.01, "final-state_part_in_r²SCAN_eV": -2.72}], "in_r²SCAN": {"bader_charge_without_and_with_the_hole_e": [-0.69, -0.01], "species'_gain_of_bader_electrons_with_the_hole": 0.42, "correction_for_the_hole's_images_already_included_eV": -0.05}}, {"line": "Cl 2p3/2", "atom": "Cl3", "which_is": "Cl in ClH2Si, bonded to Si, and to Ti of the surface", "atoms_like_it_with_itself": 1, "bond_lengths_ang": {"Si": [2.25], "surface Ti": [2.6]}, "height_over_the_clean_face's_outermost_heavy_atom_ang": 2.5, "binding_energy_eV": {"r²SCAN": 199.61, "RPBE": 199.53, "PBEsol": 199.49}, "shifts": [{"from": "free SiH2Cl2's Cl bonded to Si", "eV": {"r²SCAN": -4.14, "RPBE": -4.23, "PBEsol": -4.06}, "initial-state_part_in_r²SCAN_eV": -1.67, "final-state_part_in_r²SCAN_eV": -2.47}], "in_r²SCAN": {"bader_charge_without_and_with_the_hole_e": [-0.76, -0.07], "species'_gain_of_bader_electrons_with_the_hole": 0.44, "correction_for_the_hole's_images_already_included_eV": -0.06}}, {"line": "Ti 2p3/2", "atom": "Ti4", "which_is": "surface Ti bonded to 5 N, and to Cl of the species", "atoms_like_it_with_itself": 2, "bond_lengths_ang": {"N": [2.08, 2.12, 2.12, 2.13, 2.13], "species Cl": [2.6]}, "height_over_the_clean_face's_outermost_heavy_atom_ang": -0.1, "binding_energy_eV": {"r²SCAN": 454.97, "RPBE": 454.95, "PBEsol": 454.95}, "shifts": [{"from": "the substrate's own line", "eV": {"r²SCAN": 0.24, "RPBE": 0.2, "PBEsol": 0.19}, "initial-state_part_in_r²SCAN_eV": 0.35, "final-state_part_in_r²SCAN_eV": -0.11}], "in_r²SCAN": {"bader_charge_without_and_with_the_hole_e": [1.87, 1.5], "range_of_the_like_atoms'_initial-state_shifts_from_this_one_eV": [0.0, 0.29], "correction_for_the_hole's_images_already_included_eV": 0.0}}, {"line": "Ti 2p3/2", "atom": "Ti5", "which_is": "surface Ti bonded to 5 N, and to Si of the species", "atoms_like_it_with_itself": 1, "bond_lengths_ang": {"N": [2.11, 2.12, 2.12, 2.13, 2.14], "species Si": [2.63]}, "height_over_the_clean_face's_outermost_heavy_atom_ang": 0.0, "binding_energy_eV": {"r²SCAN": 454.81, "RPBE": 454.77, "PBEsol": 454.74}, "shifts": [{"from": "the substrate's own line", "eV": {"r²SCAN": 0.08, "RPBE": 0.01, "PBEsol": -0.02}, "initial-state_part_in_r²SCAN_eV": 0.03, "final-state_part_in_r²SCAN_eV": 0.05}], "in_r²SCAN": {"bader_charge_without_and_with_the_hole_e": [1.8, 1.42], "correction_for_the_hole's_images_already_included_eV": 0.0}}], "agreement_of_the_functionals": {"shifts_whose_sign_they_agree_on": 4, "shifts_whose_sign_they_disagree_on": 0, "other_shifts_within_0.1_eV_of_zero_in_one_or_more": 1, "their_mean_span": "0.16 eV, or 5% of the shifts' mean size"}, "clean_face's_top_atoms'_binding_energies_in_r²SCAN_eV": ["Ti bonded to 5 N, 0.2 Å deep: 454.80", "Ti bonded to 6 N, 2.2 Å deep: 454.55"], "structure": {"about": "In Å, with z along the outward normal. The atoms with lines are numbered, and the rest of the species and the slab's nearest atoms follow.", "cell_ang": [[10.77, 0.0, 0.0], [0.0, 10.77, 0.0], [0.0, 0.0, 20.0]], "atoms": ["Si1 0.00 0.00 0.00", "Cl2 -2.89 1.93 -0.12", "Cl3 1.87 -1.25 -0.02", "Ti4 2.09 -1.40 -2.61", "Ti5 -0.40 0.27 -2.58", "H -0.82 -0.87 0.90", "H 0.49 1.09 0.90", "N 2.09 -1.39 -4.68", "N -2.47 -0.16 -2.60", "N -0.40 0.26 -4.70", "N 4.17 -0.98 -2.57", "N -0.80 2.35 -2.60", "N 2.51 -3.47 -2.57", "N 0.01 -1.83 -2.61", "N 1.69 0.69 -2.61", "Ti -2.88 1.92 -2.47", "Ti 4.14 -0.98 -4.71", "Ti 0.03 -1.78 -4.71", "Ti 1.65 0.66 -4.71", "Ti 2.50 -3.45 -4.71", "Ti -0.83 2.31 -4.71", "Ti -2.45 -0.12 -4.71", "Ti 4.58 -3.05 -2.70", "Ti 3.74 1.09 -2.71", "Ti 0.43 -3.88 -2.70", "Ti 1.27 2.75 -2.70", "Ti -2.06 -2.23 -2.70", "N 5.81 1.50 -2.60", "N -3.30 4.01 -2.60"]}, "run_times": ["the ground state of a slab in VASP, in PBEsol and then RPBE and then r²SCAN (109 atoms): 3,048 s on 16 vCPUs (AMD EPYC).", "a core hole of a slab in VASP, in PBEsol and then RPBE and then r²SCAN, 5 runs (109 atoms): 1,925 to 4,048 s each on 16 vCPUs (AMD EPYC, Intel Xeon)."]}